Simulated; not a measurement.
{"formula": "Sc3PSe2", "space_group": "C2/m", "property": "orbital make-up of the electronic states", "method": {"name": "r²SCAN, with Löwdin's projections of the states", "program": "our DFT code", "known_error": "In our tests on 61 crystals, our DFT code and VASP agreed within 0.05 eV on a centre and 1 point on a share nine times in ten, but another choice of orbitals often changes a share by 10 to 60% of itself, and typically moves a centre by 0.1 eV, or by 0.3 for an early metal's d and 0.7 for a metal's p."}, "notes": ["Our DFT code projects the states on free atoms' orbitals, made orthogonal by Löwdin's method, and our own script averages over energy, so counts and shares are approximate.", "A shell's centre is the mean energy of the middle 80% of its filled states, over all its element's atoms, and its marks are the means around their 10% and 90% points. Its count includes its share of the bonds, so a formally empty shell has one too.", "Energies are from the Fermi level, and states are counted down to −17 eV. A shell may have gaps between its marks, so its centre is a mean and needn't be a level. Weight in a distant band can pull a mark far out, and the centre too.", "Densities of states are of both spins, and are converged to about 5%, except beside narrow peaks and in dips. Those at the Fermi level are averaged over about 0.1 eV, so beside a steep edge they take in its tail.", "The rest of the states lies in shells that aren't named, such as most elements' outer s, or in no orbital, as between the atoms. Most metals' empty p shells aren't projected on, so their neighbours' counts and shares take in part of that weight.", "The d shell of Sc is wide enough to take in part of the neighbours' states, so its weight in the filled states and at the Fermi level can be too high.", "These states are calculated without spin–orbit coupling, which would split Se 4p."], "structure": {"cell": {"a": 6.616, "b": 11.453, "c": 6.678, "beta": 109.31}, "sites": [["Sc", "4i", 0.2742, 0, 0.7706], ["Sc", "8j", 0.2477, 0.3249, 0.7705], ["P", "4g", 0, 0.3329, 0], ["Se", "2a", 0, 0, 0], ["Se", "2d", 0, 0.5, 0.5], ["Se", "4h", 0, 0.1629, 0.5]], "relaxed_in": "r²SCAN", "starting_structure": "a calculated one from the Alexandria database"}, "values": {"filled_shells": {"Sc 3d": {"electrons_per_atom": 1.9, "centre_eV": -3.27, "lower_mark_eV": null, "upper_mark_eV": -0.2}, "P 3p": {"electrons_per_atom": 4.1, "centre_eV": -3.72, "lower_mark_eV": -5.5, "upper_mark_eV": -2.9}, "Se 4p": {"electrons_per_atom": 4.8, "centre_eV": -4.83, "lower_mark_eV": -6.2, "upper_mark_eV": -3.4}}, "states_at_the_fermi_level_per_eV_per_atom": 0.47, "mean_states_per_eV_per_atom_in_ranges_from_the_fermi_level": {"−1.5 to 0 eV": 0.22, "−0.3 to 0 eV": 0.44, "0 to 0.3 eV": 0.46, "0 to 1.5 eV": 0.83}, "shares_at_the_fermi_level_percent": {"Sc 3d": 88, "Se 4p": 5, "P 3p": 1, "the rest": 6}, "states_at_the_fermi_level_per_eV_per_atom_of_its_element": {"Sc 3d": 0.84, "P 3p": 0.039, "Se 4p": 0.065}}, "ground_state": {"method": "r²SCAN", "program": "our DFT code", "energy_above_hull_meV_per_atom": 1, "magnetic_order": "none"}, "notes_on_the_results": {"notes": ["Part of Sc 3d lies far down, among the s bands, which pull its lower mark down to −8.5 eV, so that isn't given as a value.", "Within 1.5 eV of the Fermi level the density of states, per eV and atom and averaged over about 0.1 eV, is highest (1.66) at the upper end of that range. Within 1.5 eV of the Fermi level it is lowest (0.017) at the lower end of that range."]}, "run_times": {"this_property": ["Our DFT code, r²SCAN single point with density of states (12 atoms, 294 k-points, 1,584-point k-mesh for the density of states): 48 s on 16 vCPUs (AMD EPYC)."]}}